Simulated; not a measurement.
{"formula": "La4PdGa12", "space_group": "Im-3m", "property": "orbital make-up of the electronic states", "method": {"name": "r²SCAN, with Löwdin's projections of the states", "program": "our DFT code", "known_error": "In our tests on 61 crystals, our DFT code and VASP agreed within 0.05 eV on a centre and 1 point on a share nine times in ten, but another choice of orbitals often changes a share by 10 to 60% of itself, and typically moves a centre by 0.1 eV, or by 0.3 for an early metal's d and 0.7 for a metal's p."}, "notes": ["Our DFT code projects the states on free atoms' orbitals, made orthogonal by Löwdin's method, and our own script averages over energy, so counts and shares are approximate.", "A shell's centre is the mean energy of the middle 80% of its filled states, over all its element's atoms, and its marks are the means around their 10% and 90% points. Its count includes its share of the bonds, so a formally empty shell has one too.", "Energies are from the Fermi level, and states are counted down to −12 eV, or −17 for La 5d, Ga 4s and Ga 4p. A shell may have gaps between its marks, so its centre is a mean and needn't be a level. Weight in a distant band can pull a mark far out, and the centre too.", "Densities of states are of both spins, and are converged to about 5%, except beside narrow peaks and in dips. Those at the Fermi level are averaged over about 0.1 eV, so beside a steep edge they take in its tail.", "The rest of the states lies in shells that aren't named, such as most elements' outer s, or in no orbital, as between the atoms. Most metals' empty p shells aren't projected on, so their neighbours' counts and shares take in part of that weight.", "The d shell of La is wide enough to take in part of the neighbours' states, so its weight in the filled states and at the Fermi level can be too high.", "The f shell of La is empty in the free atom, so its count is mixed in from other states, and its weight in the filled states and at the Fermi level depends much on the projection."], "structure": {"cell": {"a": 8.9}, "sites": [["La", "8c", 0.25, 0.25, 0.25], ["Pd", "2a", 0, 0, 0], ["Ga", "12d", 0.25, 0, 0.5], ["Ga", "12e", 0.3002, 0, 0]], "relaxed_in": "r²SCAN", "starting_structure": "a calculated one from the Alexandria database"}, "values": {"filled_shells": {"La 5d": {"electrons_per_atom": 2.4, "centre_eV": -2.47, "lower_mark_eV": -6.5, "upper_mark_eV": -0.5}, "La 4f": {"electrons_per_atom": 0.2, "centre_eV": -1.45, "lower_mark_eV": -4.8, "upper_mark_eV": -0.2}, "Pd 4d": {"electrons_per_atom": 9.2, "centre_eV": -3.24, "lower_mark_eV": -4.5, "upper_mark_eV": -2.1}, "Ga 4s": {"electrons_per_atom": 1.1, "centre_eV": -5.88, "lower_mark_eV": -8.8, "upper_mark_eV": -2.5}, "Ga 4p": {"electrons_per_atom": 1.9, "centre_eV": -2.95, "lower_mark_eV": -9.5, "upper_mark_eV": -0.6}}, "states_at_the_fermi_level_per_eV_per_atom": 0.26, "mean_states_per_eV_per_atom_in_ranges_from_the_fermi_level": {"−1.5 to 0 eV": 0.57, "−0.3 to 0 eV": 0.29, "0 to 0.3 eV": 0.3, "0 to 1.5 eV": 0.38}, "shares_at_the_fermi_level_percent": {"Ga 4p": 48, "La 5d": 26, "Ga 4s": 13, "La 4f": 7, "Pd 4d": 2, "the rest": 4}, "states_at_the_fermi_level_per_eV_per_atom_of_its_element": {"La 5d": 0.29, "La 4f": 0.078, "Pd 4d": 0.089, "Ga 4s": 0.047, "Ga 4p": 0.18}}, "ground_state": {"method": "r²SCAN", "program": "our DFT code", "energy_above_hull_meV_per_atom": 94, "magnetic_order": "none"}, "notes_on_the_results": {"notes": ["Within 1.5 eV of the Fermi level the density of states, per eV and atom and averaged over about 0.1 eV, is highest (0.74) at −1.05 eV. Within 1.5 eV of the Fermi level it is lowest (0.26) at the Fermi level."]}, "run_times": {"this_property": ["Our DFT code, r²SCAN single point with density of states (17 atoms, 6×6×6 k-mesh, 11×11×11 k-mesh for the density of states): 29 s on 16 vCPUs (Intel Xeon)."]}}